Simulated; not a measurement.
{"formula": "Gd2GeBr2", "space_group": "P-3m1", "property": "magnetic ground state among collinear orders", "method": {"name": "r²SCAN+rVV10", "program": "dft", "known_error": "On compounds whose moments are Gd's in our tests, it told rightly whether a magnet has a net moment or is an antiferromagnet in 74 of 88, and gave a net moment to 14 of the 68 antiferromagnets. Its competing phases and elements may have used any of our builds. Put on one zero, their energies agreed within 0.13 meV per atom in nine of ten, but about one magnetic run in fifty ended in another state."}, "notes": ["The moments are spins alone, and a site's is that within a sphere whose radius is about 0.4 of its atom's shortest bond."], "caution": "Some of these results are doubtful; see the notes after them.", "structure": {"cell": {"a": 4.165, "c": 9.822}, "sites": [["Gd", "2d", "1/3", "2/3", 0.1644], ["Ge", "1a", 0, 0, 0], ["Br", "2d", "1/3", "2/3", 0.6574]], "relaxed_in": "r²SCAN+rVV10", "starting_structure": "a calculated one from the Materials Project"}, "values": {"magnetic_order": "antiferromagnetic", "kind_of_order_is_decided_in_this_method": true, "net_moment_μB_per_formula_unit": 0.0, "site_moments_μB": {"Gd": [7.04, -7.04]}, "list_of_orders": [{"order": "the ground state's order (spins opposed in 1/3 of the Gd–Gd pairs at 4.03 Å and 1/3 at 7.02 Å)", "energy_meV_per_magnetic_atom": -14.3}, {"order": "spins opposed in 1/3 of the Gd–Gd pairs at 4.03 Å and 2/3 at 7.02 Å", "energy_meV_per_magnetic_atom": -14.3}, {"order": "spins opposed in all of the Gd–Gd pairs at 4.03 Å and all at 7.02 Å", "energy_meV_per_magnetic_atom": -13.4}, {"order": "spins opposed in all of the Gd–Gd pairs at 4.03 Å and none at 7.02 Å", "energy_meV_per_magnetic_atom": -13.4}, {"order": "parallel spins", "energy_meV_per_magnetic_atom": 0}]}, "ground_state": {"method": "r²SCAN+rVV10", "program": "dft", "energy_above_hull_meV_per_atom": 0}, "notes_on_the_results": {"notes": ["By their coarse meshes of k-points, the list's energies can be several meV off.", "Spins are opposed in 1/3 of the Gd–Gd pairs at 4.03 Å and in 2/3 at 4.16 Å. The spins form (100) layers 1.2 to 2.4 Å apart, two up and two down.", "This is the lowest state found from eight collinear starts. The list's distances and energies, per Gd, are from rougher runs with fewer k-points, on the structure relaxed from parallel spins. With the two compared states relaxed and with the full k-points, this state lies 14.2 meV per Gd below parallel spins. The list leaves out further states, from −6.5 up. In the list, the state at 0 is a metal.", "In r²SCAN+rVV10, a gap as narrow as this crystal's is often half the real one, or less."]}}